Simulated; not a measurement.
{"series": "Rh(C2H4)(Cp)* (Cp is cyclopentadienyl, C5H5), on the clean faces of conductors", "what_changes": "the face", "about": "These values are gathered from the members' own records, and the series may have further members that aren't given here. A pair of members is compared in the methods that have both. The methods disagree on it if two put it in opposite orders, each by more than any stated margin, and it's otherwise too close to tell if one is within that margin. Signs are counted likewise. A percentage is null where the mean size is within the margin. Agreement between methods doesn't show that they're right.", "quantities": [{"quantity": "the energy of Rh(solid) + 7 CH4(g) → Rh(C2H4)(Cp)* + 9.5 H2(g), in eV", "methods_and_checks": ["Plane-wave PAW DFT. rev-vdW-DF2 made the structures and vibrations, from starts that learned potentials proposed, and r²SCAN+rVV10, optB88-vdW and RPBE are single points on those structures. optB88-vdW is close kin to rev-vdW-DF2, so their agreement shows little, and RPBE has no dispersion, so it binds large fragments too weakly. A star marks what is adsorbed. Each fragment is alone in its cell on a clean face, where a film that grows is crowded and rough. Energies are electronic, with no zero-point energy unless they say so. Against 9 binding energies of H, O and small molecules on Ru, Rh and Ir, derived from measurements, the mean absolute error was 0.33 eV (29% of the mean size) in rev-vdW-DF2, 0.49 (43%) in r²SCAN+rVV10, 0.33 (29%) in optB88-vdW and 0.29 (25%) in RPBE. In rev-vdW-DF2, all of them were too strong. RPBE's error is mostly that of NH₃ and two alkanes, which it binds too weakly or not at all. In rev-vdW-DF2, 7 differences between them of over 0.2 eV (0.61 on average) were 25% off, and 100% had the right sign. So rev-vdW-DF2 missed our pass mark (0.2 eV and 25%, with differences under 50% off and 85% right in sign). Trends between faces are barely tested. No measured case had a halogen, a precursor or a large ligand, or was on Mo or a compound. In all 26 whole reactions that were checked against tabulated enthalpies (of metal halides, carbonyls and RuO₄), all four methods put the way from the gaseous precursor to the film too far uphill, by a mean 1.6 to 1.9 eV a molecule (47% to 57% of the mean size). Their spread doesn't show this error, and how it's shared among the steps is unknown."], "members": [{"member": "MnP-type RhSi(011)", "rev-vdW-DF2": 6.45, "r²SCAN+rVV10": 7.12, "optB88-vdW": 6.4, "RPBE": 8.4}, {"member": "Rh(100)", "note": "It is 0.37 eV higher in rev-vdW-DF2 in the lowest pose found with no bond past the usual limit. It has a pose 0.18 eV lower in rev-vdW-DF2 that counts as broken, though its Rh–C distance is only 2.74 Å, so its energy depends on where a bond is taken to end. In DFT 1 of its 6 starts didn't stay whole, and the lowest of those became Rh(C2H4)* + (Cp)*, so this minimum may be a high and short-lived one, whose energy is no guide to how strongly the face binds it.", "rev-vdW-DF2": 5.1, "r²SCAN+rVV10": 5.47, "optB88-vdW": 5.2, "RPBE": 7.93}, {"member": "Rh(111)", "note": "It has a ring that lies on the slab, and holds its Rh by only one carbon, so it's well on the way to splitting.", "rev-vdW-DF2": 6.25, "r²SCAN+rVV10": 6.75, "optB88-vdW": 6.3, "RPBE": 8.94}, {"member": "Rh(211)", "note": "It has a ring that lies on the slab, and holds its Rh by only one carbon, so it's well on the way to splitting.", "rev-vdW-DF2": 5.27, "r²SCAN+rVV10": 5.78, "optB88-vdW": 5.3, "RPBE": 7.87}, {"member": "RhAl(110)", "rev-vdW-DF2": 6.81, "r²SCAN+rVV10": 7.49, "optB88-vdW": 6.82, "RPBE": 9.03}], "agreement": {"margin": 0.05, "all methods but RPBE": {"on_each_member's_sign": {"agree": 5, "disagree": 0}, "on_each_pair's_order": {"agree": 10, "disagree": 0}}, "all methods": {"on_each_member's_sign": {"agree": 5, "disagree": 0}, "on_each_pair's_order": {"agree": 8, "disagree": 2}}, "r²SCAN+rVV10 against rev-vdW-DF2": {"on_each_member's_sign": {"agree": 5, "disagree": 0}, "on_each_pair's_order": {"agree": 10, "disagree": 0}, "mean_difference": 0.546, "mean_absolute_difference_as_percent_of_the_mean_size": 9.1, "mean_absolute_difference_in_changes_between_members_as_percent_of_their_mean_size": 17.2}, "optB88-vdW against rev-vdW-DF2": {"on_each_member's_sign": {"agree": 5, "disagree": 0}, "on_each_pair's_order": {"agree": 10, "disagree": 0}, "mean_difference": 0.028, "mean_absolute_difference_as_percent_of_the_mean_size": 0.8, "mean_absolute_difference_in_changes_between_members_as_percent_of_their_mean_size": 7.4}, "RPBE against rev-vdW-DF2": {"on_each_member's_sign": {"agree": 5, "disagree": 0}, "on_each_pair's_order": {"agree": 8, "disagree": 2}, "mean_difference": 2.46, "mean_absolute_difference_as_percent_of_the_mean_size": 41.1, "mean_absolute_difference_in_changes_between_members_as_percent_of_their_mean_size": 48.5}}}]}